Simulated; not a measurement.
{"formula": "BiHfGe2O8", "space_group": "I-4m2", "property": "electric field gradients and quadrupole couplings", "method": {"name": "r²SCAN", "program": "dft", "known_error": "In our tests on 74 crystals, 83 quadrupole couplings of various elements lay typically 10% from the measured ones, and within 25% four times in five, though small ones can be far off."}, "notes": ["The gradients are for atoms at rest. Vzz is the tensor's principal value of largest size. A coupling is the size of eQVzz/h, for the isotope's tabulated quadrupole moment Q (Stone, IAEA, INDC(NDS)-0833, 2021, and for Bi arXiv:2503.19488). A site's number counts its element's sites in the structure's order. The gradients are calculated with harder PAW data than usual, which can change the gradients at elements other than Bi by about a tenth.", "Spin–orbit coupling is left out, which can move the gradients at and beside Bi and Hf. In our tests it moved some heavy elements' by next to nothing, and Bi's in Bi₂Se₃ by over half."], "caution": "Some of these results are doubtful; see the notes after them.", "structure": {"cell": {"a": 6.826, "c": 6.376}, "sites": [["Bi", "2a", 0, 0, 0], ["Hf", "2c", 0, 0.5, 0.25], ["Ge", "2b", 0, 0, 0.5], ["Ge", "2d", 0, 0.5, 0.75], ["O", "8i", 0.1931, 0, 0.6815], ["O", "8i", 0.3229, 0, 0.0519]], "relaxed_in": "r²SCAN", "starting_structure": "a calculated one from the Alexandria database"}, "values": {"sites": {"Bi": {"Vzz_1e21_V_per_m2": 11.6, "asymmetry": 0.0, "Vzz_axis": "along c", "isotope": "209Bi", "quadrupole_coupling_size_MHz": 118, "highest_NQR_line_MHz": 19.7}, "Hf": {"Vzz_1e21_V_per_m2": 4.02, "asymmetry": 0.0, "isotope": "177Hf", "quadrupole_coupling_size_MHz": 327, "highest_NQR_line_MHz": 70.2}, "Ge1": {"Vzz_1e21_V_per_m2": -3.98, "asymmetry": 0.0, "isotope": "73Ge", "quadrupole_coupling_size_MHz": 18.8, "highest_NQR_line_MHz": 3.14}, "Ge2": {"Vzz_1e21_V_per_m2": -9.91, "asymmetry": 0.0, "isotope": "73Ge", "quadrupole_coupling_size_MHz": 47.0, "highest_NQR_line_MHz": 7.83}, "O1": {"Vzz_1e21_V_per_m2": 8.53, "asymmetry": 0.71, "isotope": "17O", "quadrupole_coupling_size_MHz": 5.28, "highest_NQR_line_MHz": 1.47}, "O2": {"Vzz_1e21_V_per_m2": -9.41, "asymmetry": 1.0, "isotope": "17O", "quadrupole_coupling_size_MHz": 5.82, "highest_NQR_line_MHz": 1.54}}}, "ground_state": {"method": "r²SCAN", "program": "dft", "energy_above_hull_meV_per_atom": 96, "magnetic_order": "none"}, "notes_on_the_results": {"notes": ["By Löwdin's projections, Bi's p orbital along the axis of Vzz holds 0.49 electrons, and the two across it 0.51 each on average. These counts move charge from anions to cations, so they compare only between sites with like neighbours, and to about 0.03 electron. In our tests an imbalance of under 0.2 electron followed the gradient poorly.", "At Hf, Ge1, Ge2, O1 and O2, a coarser mesh of k-points may change the gradient by up to a quarter, or by 0.04 × 10²¹ V/m² where it is small.", "Where the asymmetry is near 1, Vzz's sign and axis say little.", "The remaining notes are on the crystal's structure and ground state.", "The ground state's Fermi level lies about 0.7 eV below a gap of about 3.2 eV, with 1 hole between them for every 12 atoms.", "By the formula's charges, its Bi has a partly filled s shell, so in the real crystal those ions may split into two valences and open a gap. In our tests BaBiO₃, SrBiO₃ and BiO₂ were metals with one Bi site, but had gaps in lower forms with two."]}, "run_times": {"this_property": ["r²SCAN single point with electric field gradients (12 atoms, 11×11×11 k-mesh, 800 eV cutoff): 36 s on 16 vCPUs (AMD EPYC).", "r²SCAN single point with electric field gradients (12 atoms, 576 k-points, 800 eV cutoff): 52 s on 4 vCPUs (AMD EPYC).", "r²SCAN single point (12 atoms, 576 k-points): 33 s on 4 vCPUs (AMD EPYC).", "Together these used 15 vCPU-minutes."]}}